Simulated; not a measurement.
{"formula": "BaTi2F10", "space_group": "C2/c", "property": "point defect", "of": {"defect": "Nb on Ti's site"}, "method": {"name": "HSE06 supercell at one k-point, with the atoms held where r²SCAN left them after a search in PBEsol, and corrected for its size", "program": "VASP 6.6.1, with our DFT code for the band gap and the permittivities, and pydefect 0.10.1 for the correction"}, "notes": ["Charges from +1 to −1 were calculated, in a supercell of 78 atoms whose images lie 10.9 Å apart. There, at one mean-value k-point, away from Γ, VASP relaxed ten defect structures with PBEsol, and then, with r²SCAN, the best at each charge that the defect held. A relaxation stops, often at its first step in the second functional, once it is predicted to gain under 4 meV more in the first or 8 meV in the second, and that gain is counted. One that runs out of steps may have up to 50 meV left. The size correction (after Kumagai and Oba) uses a static permittivity of 9.0 to 12.4 by axis.", "The remaining notes are on the crystal's structure and ground state.", "The gap of a halide in r²SCAN is typically 25 to 35% too narrow, by our tests."], "caution": "Some of these results are doubtful; see the notes after them.", "structure": {"cell": {"a": 6.016, "b": 14.763, "c": 8.387, "beta": 107.08}, "sites": [["Ba", "4e", 0, 0.0763, 0.25], ["Ti", "8f", 0.1936, 0.343, 0.1061], ["F", "4e", 0, 0.294, 0.25], ["F", "4e", 0, 0.8026, 0.25], ["F", "8f", 0.0814, 0.3607, 0.552], ["F", "8f", 0.1621, 0.208, 0.0757], ["F", "8f", 0.1835, 0.059, 0.9854], ["F", "8f", 0.2258, 0.4294, 0.2674]], "relaxed_in": "r²SCAN", "starting_structure": "a guess, made by putting other elements into another crystal's structure, and relaxing or resizing it with learned potentials"}, "values": {"stable_charges": null, "transition_levels": null}, "ground_state": {"method": "r²SCAN", "program": "our DFT code", "energy_above_hull_meV_per_atom": 32, "magnetic_order": "none"}, "notes_on_the_results": {"notes": ["VASP then ran HSE06 on three of the defect's structures and on the perfect cell, with the atoms held. Those are the states that were stable in r²SCAN or might become so, with any other spin that lay lowest in PBEsol but that neither of the two could hold, and the hybrid hasn't tested any other charge. The valence-band top is the perfect cell's highest level, moved by r²SCAN's step from its k-point to the true top, and the gap of 6.2 eV is HSE06's by our DFT code.", "Its levels in HSE06 aren't settled, since not every run finished soundly.", "Counting from the valence-band top, the study from r²SCAN's energies, in the same gap, has (+1/0) at 5.16 eV.", "These further numbers aren't settled. By HSE06's own states, at +1 and 0, (+1/0) lies 0.98 eV below the conduction-band bottom."], "on_the_method": {"known_error": "Twenty donors' levels were 0.13 eV from measured ones on average, but the eight deeper than 0.1 eV were 0.3 off and the worst 1.2."}}, "run_times": {"this_property": ["Our DFT code, r²SCAN single point (26 atoms, 40 k-points): 16 s on 4 vCPUs (Intel Xeon).", "Our DFT code, HSE06 single point with band energies (26 atoms, 20 k-points, bands at 2 k-points): 2.2 min on 16 vCPUs (Intel Xeon).", "Our DFT code, r²SCAN single point with band energies (26 atoms, 60 k-points, bands at 4 k-points): 6 s on 16 vCPUs (AMD EPYC).", "Our DFT code, r²SCAN DFPT Γ-point phonons, permittivity and Born charges with their ground state (26 atoms, 40 k-points, further k-points of its own for the field's response): 66 s on 16 vCPUs (AMD EPYC).", "pydefect, finite-size charge corrections, 11 runs: 2 s each on 4 vCPUs (Intel Xeon), summing to 22 s.", "Its runs, timed or not, include those on the perfect crystal, and the semilocal search for the defect's structures."]}}